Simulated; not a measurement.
{"property": "capture of carriers at a defect's level", "host": "zinc-blende ZnS", "formula": "ZnS", "space_group": "F-43m", "defect": "Ag on a site of Zn", "symbol": "Ag_Zn", "level": "(0/-1)", "series": ["Capture at the levels of Ag_Zn in zinc-blende ZnS", "Capture at the (0/-1) level of Ag_Zn in zinc-blende ZnS, alone and with a neighbouring defect", "Capture at the (0/-1) level of defects on a site of Zn in zinc-blende ZnS", "Capture at the (0/-1) level of Ag on a cation's site, in several hosts"], "method": "Every value is calculated by DFT, and not measured, in our plane-wave PAW DFT code. Each is under its method's name: the screened hybrid HSE06; DD-r²SCAN, which is r²SCAN with a share of 1/ε∞ = 0.184 of unscreened exact exchange; the middle-range hybrid HISS; or plain r²SCAN, whose gap is too narrow. The cell has 216 sites, on r²SCAN's lattice, with one mean-value k-point and smooth cutoffs centred on 330 eV (HSE06 and HISS) and 420 eV (DD-r²SCAN and r²SCAN). Each charge's start came from a search of many sites, shapes and spins in r²SCAN and HSE06, on an earlier build. HSE06 relaxed those starts. To find two states that a downhill path joins, one charge's structure is then given the other charge and relaxed. Each method relaxed both states at those spins, and followed each along the line through the minima, with closed shells kept unpolarised. Lower electronic states were searched for at both minima's structures, and not at the other points. The points take a looser SCF tolerance than the default, which moved a test's energy by under 0.2 meV. Where the carrier leaves its orbital on the defect, the difference of the two curves is extended as a straight line. Levels have Kumagai and Oba's correction (Phys. Rev. B 89, 195205), and count from that method's own band edges. The ions beyond the cell are added, as a second vibration that a point charge displaces, to the relaxation energies, Huang–Rhys factors, light, barriers and cross-sections. Cross-sections follow Alkauskas, Yan and Van de Walle (Phys. Rev. B 90, 075202), on each method's anharmonic curves. All take HSE06's electron–phonon coupling with the bands within 26 meV of the edge, uncorrected for the cell's charge, and a point charge's Sommerfeld factor at HSE06's harmonic mean mass. That analysis is by our own code. There is no spin–orbit coupling, dispersion term, vibrational entropy or narrowing of the gap by vibrations.", "lab_check": {"result": "This kind missed most of the marks that were set before it was compared with measurements. Only its levels passed. The figures are HSE06's, mostly for Si, Ge and GaN, and no gate oxide or silicon nitride was checked.", "levels": "Passed in HSE06 and DD-r²SCAN, and missed in the other two. 55 of 57 were found, and missed by 0.13 eV on average (10% of the gap), and by up to 0.67. DD-r²SCAN's missed by 0.13, HISS's by 0.18 and r²SCAN's by 0.28. Differences within a host missed by 0.14 eV, which is 90% of their mean size, though those over 0.2 eV had the right sign in 93% of pairs. The only three in oxides (Ga₂O₃ and ZnO) were all about 0.4 eV too shallow (34 to 71% of their depth). HSE06's gaps of GaN and AlN are 8% too narrow, and the other hybrids' 5 to 16% too wide. Oxides' gaps may be further off.", "relaxation_energies": "Missed. 20 were too large by 0.17 eV on average (53% of the measured mean), as an offset and not a factor, and the other hybrids' were larger still. In GaN about 0.07 eV of that comes from how the measured ones are defined. Changes within a host were good to 28%, and those over 0.1 eV had the right sign in 96% of pairs. Ten phonon energies were 37% too low, largely as they leave out the ions beyond the cell.", "light": "Missed. All 16 energies were too low, by 0.45 eV on average (17%; DD-r²SCAN's missed by 12% and HISS's by 11%) and by up to 1.3 in ZnO, though changes over 0.2 eV within a host all had the right sign. Ten widths in GaN were within 11% on average, but their order was unreliable.", "cross_sections": "Missed badly. 30 of 44 got a value. The 16 that release under three times their relaxation energy were off by a median factor of 10, and by up to 10⁵. The other 14 were off by a median factor of about 6,000, and by up to 10¹⁰ or more, nearly all too low, as were all 7 at attractive centres.", "barriers": "Missed. The cross-sections' own had a value for only 11, which missed by 0.02 eV on average, or as much as their size. Of the 16 classical barriers on the curves, 8 were under 0.1 eV, and the rest were 0.12 to 2.3 eV. So a high barrier or a small cross-section here doesn't show that the real capture is slow."}, "known_error": "A random sample, of 69 levels of 25 defects, was repeated in HSE06 in a cell about twice as large, at one k-point. In gaps over 2 eV the levels moved by 0.3% of the gap on average, the relaxation energies by 1.5% of their mean and the barriers by 5% of theirs. In narrower gaps those were 1.3%, 7% and 27%, the last mostly in a few cases. Cross-sections typically moved under twofold, but at worst by over 10⁵ (in Ge). By the later, fuller set of those repeats, about one in nine distances between the minima, and one in seven Huang–Rhys factors, moved by 10% or more. Searching 26 crossings in all coordinates changed their barriers by about 20% of their mean, and lowered 5 by over 0.1 eV. In a small cell, VASP's HSE06 repeated 172 sums of the two relaxation energies to 0.3% of their mean in the wider gaps, and to 0.5% in the narrower. In one more it ended in another electronic state, and was 55% higher. A barrier that rests on an extended curve is rough. Searching 61 defects again, with three times the random moves, found a lower state at 7 of their 183 stable charges (4%).", "definitions": "Q is the mass-weighted distance along the straight line from the higher charge's minimum (x = 0) to the lower's (x = 1). A charge's relaxation energy is its energy at the other's structure above its own minimum. Its phonon energy is from the cell's curvature along Q about that minimum, and its Huang–Rhys factor counts the phonons in its relaxation. A barrier on the curves is the least classical energy at which the two states meet, with the carrier at its band's edge. Tunnelling or a crossing off the line can make a real activation energy far lower, and a repulsive centre's field adds to it. Marcus's is (released − λ)²/4λ, for the mean relaxation energy λ, where the two are within twofold. A capture is inverted if it releases more than the final charge's relaxation energy. Light's energies are vertical ones, between the level and that band's edge. They're given where they lie in the gap and both charges keep the carrier on the defect, and don't show that it glows. A width is at half height, for a Gaussian. It takes one vibration along the line for all those in the cell, and so is narrower than they would give wherever soft and stiff ones both take part. A cross-section is for direct capture by many phonons alone, into one final structure, and is the coefficient over √(3kT/m), with the density-of-states mass. It leaves out capture through excited or hydrogen-like states, other vibrations, Auger capture and light, so a real one can be far larger. The carrier is taken to be in its band, though many oxides trap holes by themselves. A host's atom between the sites, with an empty site beside it, has sometimes just swung aside by about 1 Å, with its bonds whole. A small v is a vacancy.", "band_gap_eV": {"HSE06": 3.38, "DD-r²SCAN": 3.94, "HISS": 3.92, "r²SCAN": 2.71}, "level_above_valence_band_eV": {"HSE06": 0.6, "DD-r²SCAN": 0.8, "HISS": 0.7, "r²SCAN": 0.4}, "distance_between_the_minima_u½Å": {"HSE06": 2.07, "DD-r²SCAN": 1.93, "HISS": 1.91, "r²SCAN": 1.61}, "longest_move_of_an_atom_Å": {"HSE06": 0.09, "DD-r²SCAN": 0.09, "HISS": 0.09, "r²SCAN": 0.07}, "part_of_each_relaxation_energy_from_ions_beyond_the_cell_eV": 0.08, "states": [{"charge": 0, "net_spin_μB": 1, "structure_in_HSE06": "One Ag lies on a 4-fold site of Zn, with 4 S at 2.45 to 2.48 Å.", "relaxation_energy_eV": {"HSE06": 0.22, "DD-r²SCAN": 0.23, "HISS": 0.27, "r²SCAN": 0.15}, "phonon_energy_meV": {"HSE06": 17, "DD-r²SCAN": 18, "HISS": 21, "r²SCAN": 15}, "Huang_Rhys_factor": {"HSE06": 10.0, "DD-r²SCAN": 10.0, "HISS": 11.0, "r²SCAN": 6.4}}, {"charge": -1, "net_spin_μB": 0, "structure_in_HSE06": "One Ag lies on a 4-fold site of Zn, with 4 S at 2.49 Å.", "relaxation_energy_eV": {"HSE06": 0.25, "DD-r²SCAN": 0.27, "HISS": 0.31, "r²SCAN": 0.18}, "phonon_energy_meV": {"HSE06": 18, "DD-r²SCAN": 21, "HISS": 23, "r²SCAN": 17}, "Huang_Rhys_factor": {"HSE06": 11.0, "DD-r²SCAN": 11.0, "HISS": 12.0, "r²SCAN": 7.3}}], "electron_capture": {"reaction": "Ag_Zn(0) + e⁻ → Ag_Zn(-1)", "centre": "neutral", "energy_released_eV": {"HSE06": 2.78, "DD-r²SCAN": 3.14, "HISS": 3.22, "r²SCAN": 2.31}, "barrier_on_the_curves_eV": {"HSE06": "over 2.5", "DD-r²SCAN": "over 2.5", "HISS": "over 2.5", "r²SCAN": "over 2.5"}, "Marcus's_barrier_eV": {"HSE06": "over 2.5", "DD-r²SCAN": "over 2.5", "HISS": "over 2.5", "r²SCAN": "over 2.5"}, "emitted_light_eV": {"HSE06": 2.53, "DD-r²SCAN": 2.87, "HISS": 2.91, "r²SCAN": 2.13}, "its_width_at_0_K_eV": {"HSE06": 0.2, "DD-r²SCAN": 0.2, "HISS": 0.22, "r²SCAN": 0.17}, "absorbed_light_that_frees_the_carrier_eV": {"HSE06": 3.0, "DD-r²SCAN": 3.37, "HISS": 3.49, "r²SCAN": 2.46}, "doubts_on_the_cross_section": "In HSE06 the capture releases over three times its relaxation energy, where one vibration gives far too little, and other routes usually take over. The coupling is that of one of several orbitals of nearly the same energy, so the carrier's own may differ.", "direct_multiphonon_cross_section_at_300_K_cm²": {"HSE06": "under 1e-24", "DD-r²SCAN": "under 1e-24", "HISS": "under 1e-24", "r²SCAN": "under 1e-24"}, "in_HSE06": {"coupling_eV_per_u½Å": 0.0009, "coupling_taken_at": "Ag_Zn(-1)", "Sommerfeld_factor_at_300_K": 1.0}}, "hole_capture": {"reaction": "Ag_Zn(-1) + h⁺ → Ag_Zn(0)", "centre": "attractive", "energy_released_eV": {"HSE06": 0.6, "DD-r²SCAN": 0.8, "HISS": 0.7, "r²SCAN": 0.4}, "barrier_rests_on_an_extended_curve_in": "HSE06, DD-r²SCAN, HISS and r²SCAN", "Marcus's_barrier_eV": {"HSE06": 0.13, "DD-r²SCAN": 0.3, "HISS": 0.15, "r²SCAN": 0.09}, "emitted_light_eV": {"HSE06": 0.37, "DD-r²SCAN": 0.57, "HISS": 0.43, "r²SCAN": 0.25}, "its_width_at_0_K_eV": {"HSE06": 0.17, "DD-r²SCAN": 0.18, "HISS": 0.2, "r²SCAN": 0.15}, "absorbed_light_that_frees_the_carrier_eV": {"HSE06": 0.85, "DD-r²SCAN": 1.07, "HISS": 1.01, "r²SCAN": 0.58}, "doubts_on_the_cross_section": "An attractive centre often captures much faster through its hydrogen-like states.", "direct_multiphonon_cross_section_at_300_K_cm²": {"HSE06": 3.5e-15, "DD-r²SCAN": 1.9e-17, "HISS": 1.6e-15, "r²SCAN": 1.2e-14}, "its_range_among_the_hybrids_in_decades": 2.3, "in_HSE06": {"coupling_eV_per_u½Å": 0.022, "coupling_taken_at": "Ag_Zn(0)", "Sommerfeld_factor_at_300_K": 12.0, "coefficient_at_300_K_cm³_per_s": 4e-08, "cross_section_cm²": {"150 K": 1.2e-15, "450 K": 7.9e-15}, "its_activation_energy_near_300_K_eV": 0.05}}, "agreement_between_methods": {"the_level_lies": {"in the gap's lower half": "HSE06, DD-r²SCAN, HISS and r²SCAN"}, "the_lower_barrier_on_the_curves_is": {"the hole's": "HSE06, DD-r²SCAN, HISS and r²SCAN"}, "the_electron's_capture_is": {"inverted": "HSE06, DD-r²SCAN, HISS and r²SCAN"}, "the_hole's_capture_is": {"inverted": "HSE06, DD-r²SCAN, HISS and r²SCAN"}, "range_of_λ_among_the_hybrids_as_percent_of_its_mean": 19}, "atoms_in_HSE06": {"orbital_that_takes_the_carrier": "By Löwdin's projections at x = 0.5 and one k-point, which can make like atoms differ, it has 26% on S1 (mostly p), 19% on Ag1 (mostly d), 12% on S2 (mostly p) and 11% on S3 (mostly p), and 7% on the half of the atoms that is furthest from the defect.", "bonds_and_near_distances_that_change_most_Å_from_0_to_-1": ["Zn3–S1 2.346 → 2.282", "Zn4–S1 2.345 → 2.282", "Zn1–S2 2.332 → 2.282", "Zn2–S3 2.331 → 2.282", "S1–Ag1 2.447 → 2.489", "Zn5–S1 2.322 → 2.282"], "columns": "atom | place at x = 0, in Å from the defect's middle | move to x = 1, in Å | moments at x = 0 and 1, in μB | Bader charges likewise", "nearest_atoms": ["Ag1 | 0.00 0.00 0.00 | 0.00 0.00 0.03 | 0.24 0.00 | 0.48 0.37", "S1 | 1.43 1.43 1.38 | 0.01 0.01 0.09 | 0.24 0.00 | -0.80 -0.95", "S2 | -1.43 1.48 -1.34 | -0.01 -0.04 -0.07 | 0.11 0.00 | -0.89 -0.95", "S3 | 1.48 -1.43 -1.34 | -0.04 -0.01 -0.06 | 0.11 0.00 | -0.89 -0.95", "S4 | -1.44 -1.43 1.43 | 0.00 0.00 0.04 | 0.03 0.00 | -0.94 -0.95", "Zn1 | -2.69 0.02 -2.63 | 0.00 0.01 -0.03 | 0.01 0.00 | 0.98 0.98", "Zn2 | 0.02 -2.70 -2.64 | 0.01 0.00 -0.03 | 0.01 0.00 | 0.98 0.98", "Zn3 | 2.70 -0.02 2.71 | 0.00 0.04 0.02 | 0.01 0.00 | 0.98 0.98", "Zn4 | -0.02 2.70 2.71 | 0.04 0.00 0.02 | 0.01 0.00 | 0.98 0.98", "Zn5 | 2.75 2.75 -0.01 | -0.04 -0.04 0.06 | 0.01 0.00 | 0.98 0.98", "Zn6 | -2.75 2.75 0.05 | 0.06 -0.05 -0.03 | 0.00 0.00 | 0.98 0.98"]}, "curves_in_HSE06": {"columns": "x | Q in u½Å | the cell's energy in eV above its own minimum, of Ag_Zn(0) | of Ag_Zn(-1). Brackets mark a point that the curve leaves out, as one charge's electrons are changing their state there or before it, and a dash one that wasn't obtained.", "points": ["-4.34 | -8.98 | 2.592 | 4.402", "-3.16 | -6.55 | 1.395 | 2.753", "-2.06 | -4.28 | 0.599 | 1.529", "-1.00 | -2.08 | 0.141 | 0.668", "0.00 | 0.00 | 0.000 | 0.170", "0.25 | 0.52 | 0.009 | 0.096", "0.50 | 1.04 | 0.035 | 0.043", "0.75 | 1.55 | 0.078 | 0.011", "1.00 | 2.07 | 0.137 | 0.000", "1.90 | 3.94 | (0.406) | 0.143", "2.84 | 5.87 | – | 0.608", "3.77 | 7.81 | – | 1.408", "4.73 | 9.80 | – | 2.609"]}, "host_crystal": {"primitive_cell_Å": ["2.6951 -2.6951 0.0000", "-2.6951 0.0000 -2.6951", "2.6951 2.6951 0.0000"], "supercell_matrix": [[-3, 0, 3], [-3, 0, -3], [-3, -6, -3]], "nearest_image_Å": 16.2, "means_over_directions_in_r²SCAN": {"optical_permittivity": 5.43, "static_permittivity": 8.53, "mean_longitudinal_optical_phonon_meV": 42}, "masses_of_one_band_and_valley_in_HSE06": {"electron": {"density_of_states": 0.2, "harmonic_mean": 0.2}, "hole": {"density_of_states": 1.0, "harmonic_mean": 0.39}}}, "run_times": ["HSE06 relaxation and search for lower electronic states in our DFT code, 3 runs (216 atoms): 26 to 55 s each on one H100.", "HSE06 in our DFT code: both charges' relaxations, the points of both curves, and the searches for lower electronic states (216 atoms): 331 s on one H100.", "HSE06 relaxation of the perfect supercell, and band edges in the primitive cell, in our DFT code (216 atoms): 12 s on one H100.", "HSE06 electron–phonon couplings with the band edges in our DFT code (216 atoms): 205 s on one H100.", "DD-r²SCAN in our DFT code: both charges' relaxations, the points of both curves, and the searches for lower electronic states (216 atoms): 556 s on one H100.", "DD-r²SCAN relaxation of the perfect supercell, and band edges in the primitive cell, in our DFT code (216 atoms): 18 s on one H100.", "HISS in our DFT code: both charges' relaxations, the points of both curves, and the searches for lower electronic states (216 atoms): 390 s on one H100.", "HISS relaxation of the perfect supercell, and band edges in the primitive cell, in our DFT code (216 atoms): 26 s on one H100.", "r²SCAN in our DFT code: both charges' relaxations, the points of both curves, and the searches for lower electronic states (216 atoms): 1,868 s on 32 vCPUs (Intel Xeon 6975P-C).", "r²SCAN relaxation of the perfect supercell, and band edges in the primitive cell, in our DFT code (216 atoms): 52 s on 32 vCPUs (AMD EPYC 9755)."]}